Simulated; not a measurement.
{"formula": "SrSi", "space_group": "Cmcm", "property": "surface energy and work function", "of": {"face": "(0 0 1)", "termination": "SrSi, with SrSi at 2.03 Å beneath it as cut"}, "method": {"name": "r²SCAN on a slab", "program": "dft", "known_error": "In our r²SCAN tests, work functions were 0.2 eV too low on average and up to 0.7 (37 faces of 16 crystals), and five elements' mean surface energies within 21% of measurement; compounds' are untested."}, "notes": ["The surface stress is rough: in our test on one face of a metal, it went from 0.8 to 1.9 N/m with the mesh and the thickness.", "The cut breaks 18.3 Sr–Sr (3.73 to 4.05 Å), 14.6 Sr–Si (3.26 Å) and 3.7 Si–Si (2.49 Å) bonds per nm², for the two new faces together.", "The slab is bare and stoichiometric. A learned potential (PET-OMat) chose its cut and starting positions, from which r²SCAN relaxed it. A reconstruction may have been missed, and no other thickness was tried."], "caution": "Some of these results are doubtful; see the notes after them.", "structure": {"cell": {"a": 4.825, "b": 11.321, "c": 4.054}, "sites": [["Sr", "4c", 0, 0.1385, 0.25], ["Si", "4c", 0, 0.4363, 0.25]], "relaxed_in": "r²SCAN", "starting_structure": "a measured one from the Crystallography Open Database", "slab": {"atoms": 16, "thickness_A": 16.2, "surface_cell": {"a": 4.83, "b": 6.15, "gamma": 66.9}}}, "values": {"surface_energy_J_per_m2": 0.6, "work_function_eV": 2.7, "tensile_surface_stress_averaged_over_directions_N_per_m": 1.3, "outer_atoms_move_out_from_slab_middle_A": {"Sr": 0.28, "Si": -0.03}}, "ground_state": {"method": "r²SCAN", "program": "dft", "energy_above_hull_meV_per_atom": 0, "magnetic_order": "none"}, "notes_on_the_results": {"notes": ["Those differ slightly, which adds to the error of any difference between the runs, and can by itself fail a check.", "Another cut of this face gives 0.72 J/m²."]}, "run_times": {"this_property": ["The learned potential PET-OMat, first guess at the structure, which DFT may not use (4 atoms): 8 s on 4 vCPUs (Intel Xeon).", "The learned potential PET-OMat, screening and relaxations of candidate slabs, 3 runs (at most 112 atoms): from 34 s (1 face) to 56 s (12 faces) on 16 vCPUs (AMD EPYC), summing to 2.1 min.", "r²SCAN relaxation in a fixed cell, 4 runs (cell with vacuum, 4 steps): from 13 s (12 atoms, 72 k-points) to 59 s (32 atoms, 24 k-points) on 16 vCPUs (AMD EPYC), summing to 1.7 min.", "r²SCAN single point, 4 runs: from 12 s (12 atoms, 168 k-points, cell with vacuum) to 60 s (32 atoms, 54 k-points, cell with vacuum) on 16 vCPUs (AMD EPYC), summing to 1.7 min.", "r²SCAN single point, 3 runs (4 atoms): from 21 s (2,304 k-points) to 29 s (1,890 k-points) on 4 vCPUs (AMD EPYC), summing to 73 s.", "r²SCAN single point (16 atoms, 126 k-points, cell with vacuum): 21 s on 16 vCPUs (AMD EPYC).", "Together these used 98 vCPU-minutes.", "These runs were for 4 cuts of its faces together."]}}